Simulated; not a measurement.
{"formula": "MgGa2H2F6", "space_group": "P-3m1", "property": "orbital make-up of the electronic states", "method": {"name": "r²SCAN+rVV10, with Löwdin's projections of the states", "program": "our DFT code", "known_error": "In our tests on 61 crystals, our DFT code and VASP agreed within 0.05 eV on a centre and 1 point on a share nine times in ten, but another choice of orbitals often changes a share by 10 to 60% of itself, and typically moves a centre by 0.1 eV, or by 0.3 for an early metal's d and 0.7 for a metal's p."}, "notes": ["Our DFT code projects the states on free atoms' orbitals, made orthogonal by Löwdin's method, and our own script averages over energy, so counts and shares are approximate.", "A shell's centre is the mean energy of the middle 80% of its filled states, over all its element's atoms, and its marks are the means around their 10% and 90% points. Its count includes its share of the bonds, so a formally empty shell has one too.", "What a shell has below the lowest energy that is counted, as in the 2s bands of N, O and F, is left out, so its count can be short.", "Energies are from the valence-band top, and states are counted down to −12 eV, or −17 for Ga 4s. A shell may have gaps between its marks, so its centre is a mean and needn't be a level. Weight in a distant band can pull a mark far out, and the centre too.", "The shares of the highest filled and the lowest empty state are means over any states that are degenerate with them. Those within 0.3 eV can differ, since a flatter band nearby can outweigh that state.", "The rest of the states lies in shells that aren't named, such as most elements' outer s, or in no orbital, as between the atoms. Most metals' empty p shells aren't projected on, so their neighbours' counts and shares take in part of that weight.", "The remaining notes are on the crystal's structure and ground state.", "The gap of a halide in r²SCAN+rVV10 is typically 25 to 35% too narrow, by our tests."], "values": {"filled_shells": {"Ga 4s": {"electrons_per_atom": 0.7, "centre_eV": -3.78, "lower_mark_eV": -5.6, "upper_mark_eV": -0.1}, "Ga 4p": {"electrons_per_atom": 0.8, "centre_eV": -2.19, "lower_mark_eV": -3.5, "upper_mark_eV": -0.2}, "H 1s": {"electrons_per_atom": 1.1, "centre_eV": -0.78, "lower_mark_eV": -4.2, "upper_mark_eV": 0.0}, "F 2p": {"electrons_per_atom": 5.7, "centre_eV": -2.06, "lower_mark_eV": -4.3, "upper_mark_eV": -0.9}}, "shares_within_0.3_eV_of_the_valence_band_top_percent": {"H 1s": 40, "F 2p": 38, "Ga 4p": 10, "Ga 4s": 9, "the rest": 3}, "shares_within_0.3_eV_of_the_conduction_band_bottom_percent": {"Ga 4s": 38, "Ga 4p": 17, "H 1s": 7, "F 2p": 6, "the rest": 32}, "shares_of_the_highest_filled_state_percent": {"H 1s": 47, "F 2p": 29, "Ga 4p": 12, "Ga 4s": 9, "the rest": 3}, "shares_of_the_lowest_empty_state_percent": {"Ga 4s": 37, "Ga 4p": 18, "H 1s": 6, "F 2p": 5, "the rest": 34}}, "structure": {"cell": {"a": 5.585, "c": 5.748}, "sites": [["Mg", "1a", 0, 0, 0], ["Ga", "2d", "1/3", "2/3", 0.3383], ["H", "2d", "1/3", "2/3", 0.6032], ["F", "6i", 0.1662, 0.8338, 0.1977]], "relaxed_in": "r²SCAN+rVV10", "starting_structure": "a calculated one, made by putting other elements into a structure from the Materials Project or the Crystallography Open Database and relaxing it with the learned potential PET-OMat"}, "ground_state": {"method": "r²SCAN+rVV10", "program": "our DFT code", "energy_above_hull_meV_per_atom": 81, "magnetic_order": "none"}, "run_times": {"this_property": ["Our DFT code, r²SCAN+rVV10 single point with density of states (11 atoms, 5×5×5 k-mesh, 1,440-point k-mesh for the density of states): 13 s on 16 vCPUs (Intel Xeon)."]}}